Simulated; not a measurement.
{"formula": "BaSnS2", "space_group": "Pmn2_1", "property": "orbital make-up of the electronic states", "method": {"name": "r²SCAN+rVV10, with Löwdin's projections of the states", "program": "our DFT code", "known_error": "In our tests on 61 crystals, our DFT code and VASP agreed within 0.05 eV on a centre and 1 point on a share nine times in ten, but another choice of orbitals often changes a share by 10 to 60% of itself, and typically moves a centre by 0.1 eV, or by 0.3 for an early metal's d and 0.7 for a metal's p."}, "notes": ["Our DFT code projects the states on free atoms' orbitals, made orthogonal by Löwdin's method, and our own script averages over energy, so counts and shares are approximate.", "A shell's centre is the mean energy of the middle 80% of its filled states, over all its element's atoms, and its marks are the means around their 10% and 90% points. Its count includes its share of the bonds, so a formally empty shell has one too.", "Energies are from the valence-band top, and states are counted down to −17 eV. A shell may have gaps between its marks, so its centre is a mean and needn't be a level. Weight in a distant band can pull a mark far out, and the centre too.", "The shares of the highest filled and the lowest empty state are means over any states that are degenerate with them. Those within 0.3 eV can differ, since a flatter band nearby can outweigh that state.", "The rest of the states lies in shells that aren't named, such as most elements' outer s, or in no orbital, as between the atoms. Most metals' empty p shells aren't projected on, so their neighbours' counts and shares take in part of that weight.", "The empty d shell of Ba is projected on for the shares, and not for the counts.", "The d shell of Ba is wide enough to take in part of the neighbours' states, so its weight in the filled states can be too high.", "These states are calculated without spin–orbit coupling, which would split Ba 5p and Sn 5p."], "caution": "The crystal's structure or ground state is in some doubt; see the notes after the results.", "structure": {"cell": {"a": 4.239, "b": 11.808, "c": 4.549}, "sites": [["Ba", "2a", 0, 0.1425, 0], ["Sn", "2a", 0, 0.6285, 0.1316], ["S", "2a", 0, 0.3954, 0.2823], ["S", "2a", 0, 0.8749, 0.9914]], "relaxed_in": "r²SCAN+rVV10", "starting_structure": "a calculated one from the Open Quantum Materials Database"}, "values": {"filled_shells": {"Ba 5p": {"electrons_per_atom": 6.0, "centre_eV": -12.34, "lower_mark_eV": -13.2, "upper_mark_eV": -11.1}, "Sn 5s": {"electrons_per_atom": 1.8, "centre_eV": -5.69, "lower_mark_eV": -9.2, "upper_mark_eV": -0.6}, "Sn 5p": {"electrons_per_atom": 1.8, "centre_eV": null, "lower_mark_eV": null, "upper_mark_eV": -1.1}, "S 3p": {"electrons_per_atom": 5.0, "centre_eV": -2.2, "lower_mark_eV": -4.8, "upper_mark_eV": -0.8}}, "shares_within_0.3_eV_of_the_valence_band_top_percent": {"S 3p": 61, "Sn 5s": 25, "Sn 5p": 8, "Ba 5d": 4, "the rest": 3}, "shares_within_0.3_eV_of_the_conduction_band_bottom_percent": {"Sn 5p": 69, "S 3p": 8, "Ba 5d": 5, "Sn 5s": 3, "the rest": 15}, "shares_of_the_highest_filled_state_percent": {"S 3p": 64, "Sn 5s": 29, "Ba 5d": 2, "Sn 5p": 2, "the rest": 3}, "shares_of_the_lowest_empty_state_percent": {"Sn 5p": 74, "Ba 5d": 5, "S 3p": 5, "Sn 5s": 1, "the rest": 16}}, "ground_state": {"method": "r²SCAN+rVV10", "program": "our DFT code", "energy_above_hull_meV_per_atom": 106, "magnetic_order": "none"}, "notes_on_the_results": {"notes": ["Part of Sn 5p lies far down, among the s bands, which pull its lower mark down to −12.5 eV, and can pull its centre too, which comes out at −3.98 eV, so neither is given as a value.", "The highest energy at which Ba 5p holds most of the states is −12.00 eV, and the next band begins 0.45 eV above that.", "The remaining notes are on the crystal's structure and ground state.", "The crystal lies 106 meV per atom above another structure of this formula, a measured one (COD 2106986) in space group P2_1/c.", "At its size, the gap in r²SCAN+rVV10 is typically 20 to 40% too narrow, by our tests, and can be under half the real one."]}, "run_times": {"this_property": ["Our DFT code, r²SCAN+rVV10 single point with density of states, 2 runs (8 atoms, 108 k-points, 780-point k-mesh for the density of states): 36 to 44 s each on 16 vCPUs (Intel Xeon).", "Of these, the runs added for the analysis of the shells (methods run: r²SCAN+rVV10) used 12 vCPU-minutes.", "Of these, the runs added for the analysis of the band edges (methods run: r²SCAN+rVV10) used 9.6 vCPU-minutes.", "A calculation may also rest on runs that weren't added for it."]}}